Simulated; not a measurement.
{"property": "capture of carriers at a defect's level", "host": "wurtzite AlN", "formula": "AlN", "space_group": "P6_3mc", "defect": "Ge on a site of Al next to O on a site of N", "symbol": "Ge_Al–O_N", "level": "(0/-1)", "series": ["Capture at the levels of Ge_Al–O_N in wurtzite AlN", "Capture at the (0/-1) level of Ge_Al in wurtzite AlN, alone and with a neighbouring defect", "Capture at the (0/-1) level of O_N in wurtzite AlN, alone and with a neighbouring defect"], "method": "Every value is calculated by DFT, and not measured, in our plane-wave PAW DFT code. Each is under its method's name: the screened hybrid HSE06; DD-r²SCAN, which is r²SCAN with a share of 1/ε∞ = 0.236 of unscreened exact exchange; the middle-range hybrid HISS; or plain r²SCAN, whose gap is too narrow. The cell has 160 sites, on r²SCAN's lattice, with one mean-value k-point and smooth cutoffs centred on 510 eV (HSE06 and HISS) and 540 eV (DD-r²SCAN and r²SCAN). Each charge's start came from a search of many sites, shapes and spins in r²SCAN and HSE06, on an earlier build. HSE06 relaxed those starts. To find two states that a downhill path joins, one charge's structure is then given the other charge and relaxed. Each method relaxed both states at those spins, and followed each along the line through the minima, with closed shells kept unpolarised. Lower electronic states were searched for at both minima's structures, and not at the other points. The points take a looser SCF tolerance than the default, which moved a test's energy by under 0.2 meV. Where the carrier leaves its orbital on the defect, the difference of the two curves is extended as a straight line. Levels have Kumagai and Oba's correction (Phys. Rev. B 89, 195205), and count from that method's own band edges. The ions beyond the cell are added, as a second vibration that a point charge displaces, to the relaxation energies, Huang–Rhys factors, light, barriers and cross-sections. Cross-sections follow Alkauskas, Yan and Van de Walle (Phys. Rev. B 90, 075202), on each method's anharmonic curves. All take HSE06's electron–phonon coupling with the bands within 26 meV of the edge, uncorrected for the cell's charge, and a point charge's Sommerfeld factor at HSE06's harmonic mean mass. That analysis is by our own code. There is no spin–orbit coupling, dispersion term, vibrational entropy or narrowing of the gap by vibrations.", "lab_check": {"result": "This kind missed most of the marks that were set before it was compared with measurements. Only its levels passed. The figures are HSE06's, mostly for Si, Ge and GaN, and no gate oxide or silicon nitride was checked.", "levels": "Passed in HSE06 and DD-r²SCAN, and missed in the other two. 55 of 57 were found, and missed by 0.13 eV on average (10% of the gap), and by up to 0.67. DD-r²SCAN's missed by 0.13, HISS's by 0.18 and r²SCAN's by 0.28. Differences within a host missed by 0.14 eV, which is 90% of their mean size, though those over 0.2 eV had the right sign in 93% of pairs. The only three in oxides (Ga₂O₃ and ZnO) were all about 0.4 eV too shallow (34 to 71% of their depth). HSE06's gaps of GaN and AlN are 8% too narrow, and the other hybrids' 5 to 16% too wide. Oxides' gaps may be further off.", "relaxation_energies": "Missed. 20 were too large by 0.17 eV on average (53% of the measured mean), as an offset and not a factor, and the other hybrids' were larger still. In GaN about 0.07 eV of that comes from how the measured ones are defined. Changes within a host were good to 28%, and those over 0.1 eV had the right sign in 96% of pairs. Ten phonon energies were 37% too low, largely as they leave out the ions beyond the cell.", "light": "Missed. All 16 energies were too low, by 0.45 eV on average (17%; DD-r²SCAN's missed by 12% and HISS's by 11%) and by up to 1.3 in ZnO, though changes over 0.2 eV within a host all had the right sign. Ten widths in GaN were within 11% on average, but their order was unreliable.", "cross_sections": "Missed badly. 30 of 44 got a value. The 16 that release under three times their relaxation energy were off by a median factor of 10, and by up to 10⁵. The other 14 were off by a median factor of about 6,000, and by up to 10¹⁰ or more, nearly all too low, as were all 7 at attractive centres.", "barriers": "Missed. The cross-sections' own had a value for only 11, which missed by 0.02 eV on average, or as much as their size. Of the 16 classical barriers on the curves, 8 were under 0.1 eV, and the rest were 0.12 to 2.3 eV. So a high barrier or a small cross-section here doesn't show that the real capture is slow."}, "known_error": "A random sample, of 69 levels of 25 defects, was repeated in HSE06 in a cell about twice as large, at one k-point. In gaps over 2 eV the levels moved by 0.3% of the gap on average, the relaxation energies by 1.5% of their mean and the barriers by 5% of theirs. In narrower gaps those were 1.3%, 7% and 27%, the last mostly in a few cases. Cross-sections typically moved under twofold, but at worst by over 10⁵ (in Ge). By the later, fuller set of those repeats, about one in nine distances between the minima, and one in seven Huang–Rhys factors, moved by 10% or more. Searching 26 crossings in all coordinates changed their barriers by about 20% of their mean, and lowered 5 by over 0.1 eV. In a small cell, VASP's HSE06 repeated 172 sums of the two relaxation energies to 0.3% of their mean in the wider gaps, and to 0.5% in the narrower. In one more it ended in another electronic state, and was 55% higher. A barrier that rests on an extended curve is rough. Searching 61 defects again, with three times the random moves, found a lower state at 7 of their 183 stable charges (4%).", "definitions": "Q is the mass-weighted distance along the straight line from the higher charge's minimum (x = 0) to the lower's (x = 1). A charge's relaxation energy is its energy at the other's structure above its own minimum. Its phonon energy is from the cell's curvature along Q about that minimum, and its Huang–Rhys factor counts the phonons in its relaxation. A barrier on the curves is the least classical energy at which the two states meet, with the carrier at its band's edge. Tunnelling or a crossing off the line can make a real activation energy far lower, and a repulsive centre's field adds to it. Marcus's is (released − λ)²/4λ, for the mean relaxation energy λ, where the two are within twofold. A capture is inverted if it releases more than the final charge's relaxation energy. Light's energies are vertical ones, between the level and that band's edge. They're given where they lie in the gap and both charges keep the carrier on the defect, and don't show that it glows. A width is at half height, for a Gaussian. It takes one vibration along the line for all those in the cell, and so is narrower than they would give wherever soft and stiff ones both take part. A cross-section is for direct capture by many phonons alone, into one final structure, and is the coefficient over √(3kT/m), with the density-of-states mass. It leaves out capture through excited or hydrogen-like states, other vibrations, Auger capture and light, so a real one can be far larger. The carrier is taken to be in its band, though many oxides trap holes by themselves. A host's atom between the sites, with an empty site beside it, has sometimes just swung aside by about 1 Å, with its bonds whole. A small v is a vacancy.", "notes_with_values_in_HSE06_unless_they_name_another_method": ["Some of these results are doubtful; see the notes after them."], "band_gap_eV": {"HSE06": 5.59, "DD-r²SCAN": 6.65, "HISS": 6.62, "r²SCAN": 4.91}, "level_above_valence_band_eV": {"HSE06": 5.49, "DD-r²SCAN": 6.02, "HISS": 6.08, "r²SCAN": 4.87}, "distance_between_the_minima_u½Å": {"HSE06": 2.56, "DD-r²SCAN": 2.89, "HISS": 3.0, "r²SCAN": 2.62}, "longest_move_of_an_atom_Å": {"HSE06": 0.25, "DD-r²SCAN": 0.29, "HISS": 0.3, "r²SCAN": 0.26}, "part_of_each_relaxation_energy_from_ions_beyond_the_cell_eV": 0.2, "states": [{"charge": 0, "net_spin_μB": 0, "structure_in_HSE06": "One Ge lies on a 4-fold site of Al, with 3 N at 1.97 to 1.98 Å. One O lies 0.83 Å from a 4-fold site of N, with 3 Al at 1.78 to 1.81 Å. Those two atoms are 2.68 Å apart.", "relaxation_energy_eV": {"HSE06": 1.22, "DD-r²SCAN": 1.4, "HISS": 1.48, "r²SCAN": 1.22}, "phonon_energy_meV": {"HSE06": 41, "DD-r²SCAN": 41, "HISS": 42, "r²SCAN": 39}, "Huang_Rhys_factor": {"HSE06": 27.0, "DD-r²SCAN": 31.0, "HISS": 32.0, "r²SCAN": 27.0}}, {"charge": -1, "net_spin_μB": 1, "structure_in_HSE06": "One Ge lies 0.34 Å from a 4-fold site of Al, with 3 N at 1.98 to 2.34 Å. One O lies 0.89 Å from a 4-fold site of N, with 3 Al at 1.77 to 1.84 Å. Those two atoms are 2.59 Å apart.", "relaxation_is_a_rough_one_from_an_extended_curve_in": "HSE06 and r²SCAN", "relaxation_energy_eV": {"HSE06": 0.98, "DD-r²SCAN": 1.07, "HISS": 1.1, "r²SCAN": 0.99}, "phonon_energy_meV": {"HSE06": 33, "DD-r²SCAN": 32, "HISS": 31, "r²SCAN": 33}, "Huang_Rhys_factor": {"HSE06": 25.0, "DD-r²SCAN": 29.0, "HISS": 30.0, "r²SCAN": 26.0}}], "electron_capture": {"reaction": "Ge_Al–O_N(0) + e⁻ → Ge_Al–O_N(-1)", "centre": "neutral", "energy_released_eV": {"HSE06": 0.11, "DD-r²SCAN": 0.63, "HISS": 0.54, "r²SCAN": 0.04}, "barrier_on_the_curves_eV": {"DD-r²SCAN": 0.07}, "Marcus's_barrier_eV": {"HSE06": 0.22, "DD-r²SCAN": 0.07, "HISS": 0.11, "r²SCAN": 0.26}, "absorbed_light_that_frees_the_carrier_eV": {"HSE06": 1.33, "DD-r²SCAN": 2.03, "HISS": 2.01, "r²SCAN": 1.25}, "direct_multiphonon_cross_section_at_300_K_cm²": {"HSE06": 9.7e-20, "DD-r²SCAN": 8.6e-17, "HISS": 1.9e-17, "r²SCAN": 1.9e-20}, "its_range_among_the_hybrids_in_decades": 2.9, "in_HSE06": {"coupling_eV_per_u½Å": 0.0092, "coupling_taken_at": "Ge_Al–O_N(-1)", "Sommerfeld_factor_at_300_K": 1.0, "coefficient_at_300_K_cm³_per_s": 2.1e-12, "cross_section_cm²": {"150 K": 1.1e-21, "450 K": 7e-19}, "its_activation_energy_near_300_K_eV": 0.15}}, "hole_capture": {"reaction": "Ge_Al–O_N(-1) + h⁺ → Ge_Al–O_N(0)", "centre": "attractive", "energy_released_eV": {"HSE06": 5.49, "DD-r²SCAN": 6.02, "HISS": 6.08, "r²SCAN": 4.87}, "barrier_on_the_curves_eV": {"HSE06": "over 2.5", "DD-r²SCAN": "over 2.5", "HISS": "over 2.5", "r²SCAN": "over 2.5"}, "Marcus's_barrier_eV": {"HSE06": "over 2.5", "DD-r²SCAN": "over 2.5", "HISS": "over 2.5", "r²SCAN": "over 2.5"}, "emitted_light_eV": {"HSE06": 4.26, "DD-r²SCAN": 4.62, "HISS": 4.6, "r²SCAN": 3.65}, "its_width_at_0_K_eV": {"HSE06": 0.56, "DD-r²SCAN": 0.57, "HISS": 0.57, "r²SCAN": 0.55}, "doubts_on_the_cross_section": "In HSE06 the capture releases over three times its relaxation energy, where one vibration gives far too little, and other routes usually take over. An attractive centre often captures much faster through its hydrogen-like states.", "direct_multiphonon_cross_section_at_300_K_cm²": {"HSE06": "under 1e-24", "DD-r²SCAN": "under 1e-24", "HISS": "under 1e-24", "r²SCAN": "under 1e-24"}, "in_HSE06": {"coupling_eV_per_u½Å": 0.014, "coupling_taken_at": "Ge_Al–O_N(-1)", "Sommerfeld_factor_at_300_K": 16.0}}, "agreement_between_methods": {"the_level_lies": {"in the gap's upper half": "HSE06, DD-r²SCAN, HISS and r²SCAN"}, "the_lower_barrier_on_the_curves_is": {"the electron's": "HSE06, DD-r²SCAN, HISS and r²SCAN"}, "the_electron's_capture_is": {"not inverted": "HSE06, DD-r²SCAN, HISS and r²SCAN"}, "the_hole's_capture_is": {"inverted": "HSE06, DD-r²SCAN, HISS and r²SCAN"}, "range_of_λ_among_the_hybrids_as_percent_of_its_mean": 15}, "atoms_in_HSE06": {"orbital_that_takes_the_carrier": "By Löwdin's projections at x = 0.5 and one k-point, which can make like atoms differ, it has 33% on Ge1 (mostly p), 12% on N2 (mostly p), 11% on Al2 (mostly p) and 6% on Al3 (mostly p), and 5% on the half of the atoms that is furthest from the defect.", "bonds_and_near_distances_that_change_most_Å_from_0_to_-1": ["N2–Ge1 1.979 → 2.337", "N4–Al2 1.882 → 1.959", "Al6–N2 1.908 → 1.841", "Al4–N2 1.892 → 1.838", "N2–Al7 1.865 → 1.815", "Al5–N5 1.891 → 1.927"], "columns": "atom | place at x = 0, in Å from the defect's middle | move to x = 1, in Å | moments at x = 0 and 1, in μB | Bader charges likewise", "nearest_atoms": ["Ge1 | -1.06 0.63 0.52 | 0.10 -0.22 0.08 | 0.00 0.31 | 1.08 0.53", "O1 | 1.06 -0.63 -0.52 | 0.04 0.01 -0.06 | 0.00 0.02 | -1.79 -1.78", "Al1 | 0.51 -0.30 -2.18 | 0.00 0.02 -0.03 | 0.00 0.01 | 2.50 2.50", "Al2 | 0.49 -2.09 0.39 | -0.10 0.10 0.04 | 0.00 0.10 | 2.50 2.46", "Al3 | 2.03 0.60 0.39 | -0.04 0.03 -0.01 | 0.00 0.04 | 2.49 2.48", "N1 | -1.23 0.71 2.48 | 0.02 -0.03 0.06 | 0.00 0.02 | -2.29 -2.30", "N2 | -1.19 2.50 -0.14 | -0.01 0.10 -0.06 | 0.00 0.12 | -2.26 -2.33", "N3 | -2.73 -0.22 -0.14 | 0.00 0.01 -0.02 | 0.00 0.03 | -2.26 -2.28", "N4 | 2.03 -3.03 -0.15 | -0.05 0.04 0.03 | 0.00 0.00 | -2.47 -2.46", "Al4 | 0.41 3.32 0.44 | -0.02 -0.02 -0.02 | 0.00 0.02 | 2.48 2.48", "Al5 | -2.67 -2.02 0.43 | 0.05 0.03 0.01 | 0.00 0.05 | 2.48 2.48", "Al6 | -1.13 2.44 -2.05 | 0.00 0.02 0.01 | 0.00 0.01 | 2.48 2.48", "Al7 | -2.73 3.37 0.45 | 0.02 0.00 -0.02 | 0.00 0.01 | 2.48 2.48", "N5 | -4.22 -2.93 -0.15 | 0.01 0.01 0.01 | 0.00 0.00 | -2.48 -2.48"]}, "curves_in_HSE06": {"columns": "x | Q in u½Å | the cell's energy in eV above its own minimum, of Ge_Al–O_N(0) | of Ge_Al–O_N(-1). Brackets mark a point that the curve leaves out, as one charge's electrons are changing their state there or before it, and a dash one that wasn't obtained.", "points": ["-1.15 | -2.94 | 2.661 | –", "-0.90 | -2.31 | 1.449 | –", "-0.63 | -1.62 | 0.641 | –", "-0.35 | -0.89 | 0.173 | (1.047)", "0.00 | 0.00 | 0.000 | (0.733)", "0.25 | 0.64 | 0.074 | 0.439", "0.50 | 1.28 | 0.281 | 0.202", "0.75 | 1.92 | 0.602 | 0.052", "1.00 | 2.56 | 1.024 | 0.000", "1.41 | 3.62 | 1.932 | 0.152", "1.82 | 4.64 | 3.070 | 0.618", "2.21 | 5.64 | 4.452 | 1.427", "2.59 | 6.62 | 6.143 | 2.639"]}, "host_crystal": {"primitive_cell_Å": ["3.1071 0.0000 0.0000", "-1.5536 2.6908 0.0000", "0.0000 0.0000 4.9789"], "supercell_matrix": [[-4, 0, 0], [1, -2, 2], [2, 5, 0]], "nearest_image_Å": 12.4, "means_over_directions_in_r²SCAN": {"optical_permittivity": 4.24, "static_permittivity": 8.23, "mean_longitudinal_optical_phonon_meV": 113}, "masses_of_one_band_and_valley_in_HSE06": {"electron": {"density_of_states": 0.3, "harmonic_mean": 0.3}, "hole": {"density_of_states": 1.6, "harmonic_mean": 0.64}}}, "notes_on_the_results": {"notes_with_values_in_HSE06_unless_they_name_another_method": ["Ge_Al–O_N(-1) is never the lowest charge (a negative U), by at least 0.14 eV: 0 and -2 are equal at 5.34 eV from the valence band's edge."]}, "run_times": ["HSE06 relaxation and search for lower electronic states in our DFT code, 3 runs (160 atoms): 18 to 21 s each on one H100.", "HSE06 in our DFT code: both charges' relaxations, the points of both curves, and the searches for lower electronic states (160 atoms): 118 s on one H100.", "HSE06 relaxation of the perfect supercell, and band edges in the primitive cell, in our DFT code (160 atoms): 10 s on one H200.", "HSE06 electron–phonon couplings with the band edges in our DFT code (160 atoms): 96 s on one H100.", "DD-r²SCAN in our DFT code: both charges' relaxations, the points of both curves, and the searches for lower electronic states (160 atoms): 225 s on one H100.", "DD-r²SCAN relaxation of the perfect supercell, and band edges in the primitive cell, in our DFT code (160 atoms): 15 s on one H200.", "HISS in our DFT code: both charges' relaxations, the points of both curves, and the searches for lower electronic states (160 atoms): 161 s on one H100.", "HISS relaxation of the perfect supercell, and band edges in the primitive cell, in our DFT code (160 atoms): 26 s on one H200.", "r²SCAN in our DFT code: both charges' relaxations, the points of both curves, and the searches for lower electronic states (160 atoms): 392 s on 32 vCPUs (Intel Xeon 6975P-C).", "r²SCAN relaxation of the perfect supercell, and band edges in the primitive cell, in our DFT code (160 atoms): 20 s on one H200."]}